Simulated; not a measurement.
{"formula": "Ni2Pd5", "space_group": "I4/mmm", "property": "surface energy and work function", "of": {"face": "(1 0 1)", "termination": "Pd, with Ni at 0.39 Å beneath it as cut"}, "method": {"name": "r²SCAN on a slab", "program": "dft", "known_error": "In our r²SCAN tests on four faces of Fe and Ni, work functions were 0.25 to 1.0 eV too low, and Fe's mean surface energy matched measurement; other magnets' are untested."}, "notes": ["The slab was started in the crystal's magnetic order, and no other was tried at the face.", "The surface stress is rough: in our test on one face of a metal, it went from 0.8 to 1.9 N/m with the mesh and the thickness.", "The moments are sizes, for each element's outermost atoms, however deep those lie. Each is within a sphere whose radius is about 0.4 of its atom's shortest bond, so a change in that bond at the face changes the value by that alone.", "The cut breaks 36.6 Pd–Pd (2.73 to 2.79 Å), 11.3 Ni–Ni (2.39 to 2.73 Å) and 11.3 Ni–Pd (2.60 Å) bonds per nm², for the two new faces together.", "The slab is bare and stoichiometric. A learned potential (PET-OMat) chose its cut and starting positions, from which r²SCAN relaxed it. A reconstruction may have been missed, and no other thickness was tried.", "The remaining notes are on the crystal's structure and ground state.", "r²SCAN can give a metal moments that are too large, or that the real one lacks, and can choose the wrong order."], "structure": {"cell": {"a": 2.728, "c": 25.859}, "sites": [["Ni", "4e", 0, 0, 0.2774], ["Pd", "2a", 0, 0, 0], ["Pd", "4e", 0, 0, 0.1554], ["Pd", "4e", 0, 0, 0.4228]], "relaxed_in": "r²SCAN", "starting_structure": "a calculated one from the Alexandria database", "slab": {"atoms": 28, "thickness_A": 10.9, "surface_cell": {"a": 2.73, "b": 13.07, "gamma": 96.0}}}, "values": {"surface_energy_J_per_m2": 1.82, "work_function_eV": 4.65, "tensile_surface_stress_averaged_over_directions_N_per_m": 1.3, "outer_atoms_move_out_from_slab_middle_A": {"Pd": -0.05}, "moment_within_spheres_of_topmost_atoms_μB": {"Pd": 0.32, "Ni": 1.1}, "their_moment_within_spheres_in_the_crystal_μB": {"Pd": 0.31, "Ni": 0.91}}, "ground_state": {"method": "r²SCAN", "program": "dft", "energy_above_hull_meV_per_atom": 27, "magnetic_order": "ferromagnetic"}, "notes_on_the_results": {"notes": ["Another cut of this face gives 1.83 J/m².", "The remaining notes are on the crystal's structure and ground state.", "Another structure of this formula, one from our own calculations in space group I4/mmm too but with its atoms arranged differently, lies 25 meV per atom below the crystal."]}, "run_times": {"this_property": ["The learned potential PET-OMat, first guess at the structure, which DFT may not use (7 atoms): 7 s on 4 vCPUs (AMD EPYC).", "The learned potential PET-OMat, screening and relaxations of candidate slabs, 3 runs (at most 96 atoms): from 24 s (1 face) to 93 s (14 faces) on 16 vCPUs, summing to 2.8 min.", "r²SCAN relaxation in a fixed cell, 5 runs (spin-polarised, cell with vacuum): from 13 s (7 atoms, 196 k-points, 3 steps) to 8.7 min (56 atoms, 28 k-points, 7 steps) on 16 vCPUs (AMD EPYC), summing to 17 min.", "r²SCAN single point, 7 runs (spin-polarised): from 59 s (7 atoms, 2,400 k-points) to 6.8 min (56 atoms, 60 k-points, cell with vacuum) on 16 vCPUs (AMD EPYC), summing to 22 min.", "r²SCAN single point, 2 runs (7 atoms, 400 k-points, spin-polarised, cell with vacuum): 29 s each on 4 vCPUs (AMD EPYC).", "Together these used 11 vCPU-hours.", "These runs were for 5 cuts of its faces together."]}}